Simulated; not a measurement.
{"formula": "BiCdSe2I", "space_group": "C2/m", "property": "Seebeck coefficient against doping and temperature", "of": {"carriers": "holes"}, "method": {"name": "Boltzmann equation at a constant relaxation time, on HSE06's bands with spin–orbit coupling, as our own script fitted them to its levels and r²SCAN's", "program": "The DFT code and BoltzTraP2 26.3.1", "known_error": "In our only tests with gaps over 1 eV in r²SCAN, on three oxides and TiCoSb, whose gaps reach 2.2 eV, it fell short of all 14 measured coefficients, typically by a third. Our checks add no k-points between the lines that a note describes, so a value can occasionally be off by several times what they show, above all where many bands cross near an edge, as in a supercell."}, "notes": ["Each mass is that of one parabolic band with as many holes and the same conductivity or Seebeck coefficient.", "The values without an axis are for grains of all orientations side by side. In so low a symmetry the axes are the conductivity's principal ones, which are found anew at each doping and temperature.", "While one sign of carrier conducts, the coefficient depends on how the relaxation time changes with energy, and not on its length. The second set of values has scattering in proportion to the density of states, which in doped crystals missed measurements by more, nearly always falling short, and sometimes had the wrong sign.", "Doping only moves the Fermi level in the static crystal's bands, which is crude at 10²¹ per cm³. Phonon drag and polarons are left out, and whether the crystal can be so doped or so heated isn't calculated.", "The remaining notes are on the crystal's structure and ground state.", "Without spin–orbit coupling, the gap in r²SCAN+rVV10 of a compound of Pb, Bi or Po can be far wider than the real one, as it is in PbTe and Bi₂Te₃.", "With spin–orbit coupling a gap in r²SCAN+rVV10 is usually too narrow, so it needn't be nearer the real one than the gap without."], "caution": "Some of these results are doubtful; see the notes after them.", "values": {"net_doping_per_cm3": [1e+18, 1e+19, 1e+20, 1e+21], "seebeck_coefficient_microvolt_per_K": {"300 K": [565, 374, 220, 104], "600 K": [728, 531, 338, 166], "900 K": [788, 590, 393, 205]}, "seebeck_coefficient_with_scattering_by_density_of_states_microvolt_per_K": {"300 K": [423, 229, 69, 36], "600 K": [579, 382, 196, 81], "900 K": [672, 476, 283, 130]}, "seebeck_coefficient_by_axis_microvolt_per_K": {"best conducting": {"300 K": [564, 372, 214, 99], "600 K": [721, 523, 330, 160], "900 K": [780, 583, 386, 199]}, "second": {"300 K": [562, 372, 230, 116], "600 K": [743, 545, 353, 176], "900 K": [799, 601, 404, 213]}, "third": {"300 K": [573, 381, 222, 94], "600 K": [724, 526, 334, 163], "900 K": [787, 589, 392, 205]}}, "conductivity_over_relaxation_time_1e18_per_ohm_m_s": {"300 K": [0.028, 0.27, 2.5, 19], "600 K": [0.02, 0.2, 1.9, 17], "900 K": [0.016, 0.16, 1.6, 15]}, "conductivity_over_relaxation_time_by_axis_1e18_per_ohm_m_s": {"best conducting": {"300 K": [0.041, 0.41, 3.7, 26], "600 K": [0.028, 0.28, 2.7, 23], "900 K": [0.022, 0.22, 2.2, 20]}, "second": {"300 K": [0.025, 0.24, 2.1, 19], "600 K": [0.019, 0.19, 1.9, 17], "900 K": [0.017, 0.17, 1.6, 16]}, "third": {"300 K": [0.018, 0.18, 1.6, 12], "600 K": [0.012, 0.12, 1.2, 10], "900 K": [0.01, 0.1, 1.0, 9.1]}}, "undoped_seebeck_coefficient_microvolt_per_K": {"900 K": -324}, "undoped_seebeck_coefficient_with_scattering_by_density_of_states_microvolt_per_K": {"900 K": -724}, "undoped_seebeck_coefficient_by_axis_microvolt_per_K": {"best conducting": {"900 K": -592}, "second": {"900 K": 514}, "third": {"900 K": 205}}, "undoped_conductivity_over_relaxation_time_1e18_per_ohm_m_s": {"900 K": 0.00061}, "undoped_conductivity_over_relaxation_time_by_axis_1e18_per_ohm_m_s": {"best conducting": {"900 K": 0.0013}, "second": {"900 K": 0.00028}, "third": {"900 K": 0.00022}}, "undoped_carriers_of_each_sign_per_cm3": {"900 K": 1.2e+16}, "fermi_level_below_the_valence_band_top_eV": {"300 K": [-0.09, -0.03, 0.04, 0.14], "600 K": [-0.27, -0.15, -0.03, 0.11], "900 K": [-0.49, -0.31, -0.13, 0.07]}, "conductivity_mass_in_electron_masses": {"300 K": [1.0, 1.0, 1.1, 1.5], "600 K": [1.4, 1.4, 1.5, 1.7], "900 K": [1.7, 1.7, 1.8, 1.9]}, "seebeck_mass_in_electron_masses": {"300 K": [1.7, 1.8, 2.5, 3.7], "600 K": [3.1, 3.1, 3.2, 3.5], "900 K": [3.3, 3.3, 3.3, 3.3]}, "highest_power_factor_over_relaxation_time_1e10_W_per_m_K2_s": {"300 K": 21, "600 K": 46, "900 K": 62}, "doping_at_that_power_factor_per_cm3": {"300 K": 8e+20, "600 K": 1e+21, "900 K": 1e+21}, "seebeck_coefficient_at_that_power_factor_microvolt_per_K": {"300 K": 117, "600 K": 166, "900 K": 205}, "gap_of_these_bands_eV": 1.58}, "structure": {"cell": {"a": 13.636, "b": 4.193, "c": 10.19, "beta": 91.44}, "sites": [["Bi", "4i", 0.2846, 0, 0.1874], ["Cd", "2a", 0, 0, 0], ["Cd", "2c", 0, 0, 0.5], ["Se", "4i", 0.0795, 0, 0.7582], ["Se", "4i", 0.3578, 0, 0.9419], ["I", "4i", 0.3602, 0, 0.5754]], "relaxed_in": "r²SCAN+rVV10", "starting_structure": "a calculated one from the Materials Project"}, "ground_state": {"method": "r²SCAN+rVV10", "program": "dft", "energy_above_hull_meV_per_atom": 3, "magnetic_order": "none"}, "notes_on_the_results": {"notes": ["The bands are r²SCAN's, corrected by a fit to HSE06's own levels at 36 k-points. Near the edges the fit misses a point that is left out of it by about 4 meV, on average.", "The bands have a gap of 1.58 eV, against a gap of 1.27 eV in r²SCAN with spin–orbit coupling.", "Within 0.3 eV of their top, the valence bands have maxima at the zone-boundary point k = (1, 0, 0) (one valley), at a point near k = (0.81, 0, −0.17) (2 valleys, 0.11 eV lower), at a point near k = (0.01, 0.3, −0.5) (2 valleys, 0.12 eV lower), at the zone-boundary point k = (0, 0, 0.5) (one valley, 0.18 eV lower) and further off at other points. Here k is in the reciprocal axes of the conventional cell. Valleys with a barrier of under 15 meV between them count as one. Where two bands cross, the interpolation can make the crossing look like a valley.", "The sums count the calculated bands' states within 1.2 eV of the band edges, with BoltzTraP2's limit on the Fermi function's argument (fd._FD_XMAX) set to 60. For the second set, our script finds the mean squared velocity at each energy in bins of 0.005 meV, on up to eight randomly shifted k-meshes.", "BoltzTraP2 interpolated the bands from 1,000 k-points that symmetry leaves distinct, and misses further points near the edges by about 1 meV. The crystal's lattice planes lie up to 10.2 Å apart, so each k-point near a band edge was put on a line of 12 across the zone, at right angles to those planes. As a check, the sums were repeated with lines of half as many, and with a Fourier series that is smoother from one line to the next, each time with other random shifts. That changes the given tables of Seebeck coefficients and conductivities by 2% or less, with a coefficient's size taken as at least 86 μV/K and at most 500.", "The undoped values hang on the gap, and the coefficient above all on the assumption that electrons and holes have the same relaxation time. At 900 K they hold only for a perfect crystal, since a real one's defects can outnumber so few carriers. At 300 and 600 K so few carriers cross the gap that they aren't given.", "The highest power factor is sought among the dopings of 10¹⁷ to 10²¹ per cm³ that give the coefficient the carriers' own sign, and leave the Fermi level within 0.5 eV of the gap. At 600 and 900 K it is still rising at one of those limits."]}, "run_times": {"this_property": ["r²SCAN single point, 2 runs (10 atoms): 11 s (40 k-points) and 20 s (144 k-points) on 4 vCPUs (AMD EPYC).", "r²SCAN single point with band energies (10 atoms, 40 k-points, bands at 78 k-points): 12 s on 16 vCPUs (AMD EPYC).", "r²SCAN single point with band energies, 2 runs (10 atoms, 40 k-points): 15 s (bands at 10 k-points) and 30 s (bands at 51 k-points) on 4 vCPUs (AMD EPYC).", "r²SCAN+SOC single point with band energies, 9 runs (10 atoms, 40 k-points): from 14 s (bands at 4 k-points) to 47 s (bands at 75 k-points) on 16 vCPUs (AMD EPYC), summing to 5.2 min.", "Gaussian-process model of a hybrid's correction to the bands, 3 runs: 2 to 3 s each on 4 vCPUs (AMD EPYC), summing to 7 s.", "HSE06+SOC single point with band energies, 3 runs (10 atoms, 15 k-points, light settings): from 47 s (bands at 9 k-points) to 76 s (bands at 12 k-points) on 32 vCPUs (AMD EPYC), summing to 3.0 min.", "r²SCAN+SOC single point with band energies, 6 runs (10 atoms, 40 k-points): from 75 s to 1.8 min (both of those: bands at 85 k-points) on 16 vCPUs (Intel Xeon), summing to 9.4 min.", "BoltzTraP2, band interpolation and Boltzmann transport, 3 runs (10 atoms, 9 bands): from 10 s to 13 s (both of those: 1,000 irreducible k-points) on 4 vCPUs (AMD EPYC), summing to 34 s.", "BoltzTraP2, band interpolation and search for valleys (10 atoms, 9 bands, 497 irreducible k-points): 4 s on 4 vCPUs (AMD EPYC).", "Together these used 5.7 vCPU-hours."]}}